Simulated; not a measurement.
{"material": "amorphous Si₆₇Al₃₃ oxynitride with 37% N", "nominal_atomic_percent": {"Al": 12.95, "N": 22.48, "O": 38.28, "Si": 26.29}, "how_its_cells_were_made": "The learned potential PET-MAD-S 1.6 cooled 6 melts of about 102 atoms (starting temperature 3800 to 4400 K) at 85 to 96 K/ps, with its pressure corrected to DFT's, to 45% of their starting temperature, and then to 300 K in a few ps. VASP, in r²SCAN+rVV10 without spin, then relaxed each glass's atoms and volume at 0 K. Springs kept the hot anions from pairing. So fast a quench leaves more disorder than a real glass has, and the composition may really crystallise or unmix.", "cell": "Number 1 of 6. One cell's values scatter about the glass's.", "atoms_in_the_cell": {"Al": 13, "N": 23, "O": 39, "Si": 27}, "structure": {"method": "A learned potential's quench, last relaxed in r²SCAN+rVV10 by our DFT code.", "cubic_cell_side_angstrom": 10.563, "positions_angstrom": {"Al": [[7.83, 8.81, 3.5], [0.18, 10.12, 10.29], [0.02, 9.39, 2.25], [5.69, 0.54, 7.68], [1.65, 7.4, 1.13], [9.33, 0.03, 4.93], [1.74, 3.43, 1.54], [3.97, 6.56, 3.75], [0.99, 2.48, 8.98], [5.61, 5.41, 8.57], [5.7, 3.02, 10.03], [9.51, 6.35, 2.15], [7.58, 3.44, 1.7]], "N": [[4.82, 4.92, 3.51], [0.51, 0.09, 4.08], [8.08, 1.88, 0.91], [5.31, 5.96, 0.98], [0.36, 4.51, 5.76], [6.82, 4.53, 9.89], [0.71, 3.47, 10.49], [8.34, 0.04, 3.35], [10.3, 6.19, 4.0], [9.41, 8.62, 4.84], [7.0, 8.19, 5.21], [7.21, 9.85, 0.39], [5.62, 3.16, 1.39], [8.12, 5.16, 1.68], [0.28, 6.14, 0.88], [2.46, 6.09, 4.74], [2.13, 3.11, 7.66], [4.61, 2.21, 4.04], [8.98, 8.17, 2.0], [4.26, 7.86, 5.03], [1.45, 8.46, 5.51], [8.94, 0.59, 9.04], [4.38, 1.53, 6.84]], "O": [[7.25, 0.74, 7.13], [3.32, 7.15, 2.19], [4.68, 3.72, 8.62], [0.96, 8.07, 2.94], [7.03, 5.38, 7.58], [8.94, 6.37, 6.3], [3.19, 9.45, 8.76], [1.32, 2.28, 5.05], [2.88, 7.12, 10.39], [8.46, 4.37, 4.54], [10.07, 0.25, 1.27], [1.82, 0.21, 6.77], [5.02, 7.03, 8.84], [3.25, 4.2, 1.18], [1.84, 1.84, 2.32], [1.12, 9.08, 0.78], [8.47, 8.47, 7.57], [6.34, 3.46, 5.54], [10.39, 2.34, 7.51], [7.13, 2.55, 3.29], [9.89, 2.21, 2.98], [1.27, 4.22, 3.04], [5.55, 10.41, 5.12], [6.17, 1.35, 9.49], [3.99, 4.1, 6.05], [3.01, 7.31, 7.33], [7.48, 7.17, 10.46], [4.75, 8.78, 0.6], [9.39, 8.88, 9.91], [8.09, 3.0, 7.98], [8.69, 1.94, 5.56], [5.17, 9.18, 7.29], [0.48, 9.33, 8.47], [1.43, 0.77, 9.42], [3.1, 0.06, 4.65], [9.57, 0.06, 6.76], [5.38, 0.5, 2.01], [9.41, 5.05, 9.17], [6.28, 8.62, 2.64]], "Si": [[2.78, 7.41, 5.73], [0.92, 3.06, 6.44], [7.66, 0.78, 10.21], [1.69, 10.14, 5.25], [0.83, 1.72, 3.56], [7.98, 4.49, 8.55], [0.29, 7.82, 4.41], [4.18, 7.25, 0.76], [9.37, 9.64, 8.21], [3.76, 3.07, 7.31], [4.08, 8.17, 8.19], [4.92, 3.78, 4.76], [8.71, 1.52, 7.39], [8.39, 7.9, 6.05], [8.95, 1.08, 2.18], [8.27, 8.48, 0.46], [1.18, 5.14, 4.32], [5.57, 1.94, 2.67], [5.52, 8.82, 5.56], [4.65, 4.58, 1.83], [10.5, 4.93, 10.38], [5.87, 9.6, 1.45], [6.98, 5.79, 0.57], [1.85, 10.2, 8.26], [7.7, 2.99, 4.83], [4.35, 0.94, 5.19], [9.52, 5.31, 5.28]]}}, "density": {"method": "The volume that VASP's r²SCAN+rVV10 gave after the learned potential's quench.", "known_error": "It was 4% from the measured density (root mean square) in 45 oxide glasses and dense films.", "g_per_cm3": 2.9}, "thermal_conductivity": {"method": "Calculated by the harmonic theory of Allen and Feldman, in r²SCAN+rVV10 without spin, by our plane-wave PAW DFT code. That relaxed the cell's atoms again at its volume, to 0.003 eV/Å, and found its force constants by perturbation theory, at 500 eV and Γ. They were interpolated to 4×4×4 wavevectors, with the long-ranged forces of the Born charges. A mode's diffusivity sums its couplings to the others by the heat flux, and we gave that sum's delta function a Gaussian's standard deviation of 1.6 meV, which is four spacings of the lower half of the modes. The modes have Bose–Einstein statistics, and the structure is frozen at every temperature. Anharmonicity, the long free paths of sound waves, any electrons' heat and a film's interfaces are left out.", "known_error": "It usually reads low, and it failed its check on films. For about 55 bulk oxide glasses at room temperature, it gave a median 0.8 of the measured value, and 0.65 to 1.1 for eight in ten. About a quarter of those were measured as diffusivities, which we multiplied by our own heat capacities. For 19 oxide and nitride films the median was 0.8 too, but that range was 0.5 to 1.6, and it predicted the changes between one laboratory's films no better than assuming none. In–Zn and In–Ga–Zn oxides read 0.45 to 0.75, and no oxide of Hf or Zr could be checked. Other temperatures are nearly unchecked, and the cold values can be much lower still, as Si₃N₄'s was at 100 K.", "cautions": ["Some of these results are doubtful; see the notes after them."], "at_300_k_w_per_m_k": 1.18, "along_x_y_and_z_at_300_k_w_per_m_k": [1.19, 1.24, 1.12], "by_temperature_w_per_m_k": {"100 K": 0.461, "150 K": 0.723, "200 K": 0.922, "250 K": 1.07, "300 K": 1.18, "400 K": 1.34, "500 K": 1.43, "600 K": 1.49}, "notes_on_the_results": {"cautions": ["In this cell, halving or doubling the Gaussian changes the value at 100 K by 13%."]}}, "dielectric_response": {"method": "Perturbation theory in r²SCAN+rVV10 by our DFT code, on a shifted 2×2×2 mesh, with the ions' part from the harmonic modes at Γ. One soft mode can dominate that part in a cell.", "known_error": "These weren't themselves checked against measurements. In 356 oxide cells both constants were a median 2% above those of a method in VASP, whose static constant erred by about 25% against measured oxides. That one was 1.6 to 1.8 times too high for five of nine films with much La or Zr, and only 0.4 to 0.6 of the four highest measured constants, those of Nb₂O₅, SrTa₂O₆, LaLuO₃ and a bismuth borate.", "electronic_dielectric_constant": 3.09, "static_dielectric_constant": 7.32, "mean_born_charges_e": {"Al": 2.76, "N": -2.21, "O": -1.86, "Si": 3.24}}, "run_times": ["r²SCAN+rVV10 relaxation, perturbation theory with a field and Allen–Feldman sums in our DFT code (102 atoms): 291 s on 16 vCPUs (AMD EPYC)."]}